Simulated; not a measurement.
{"material": "amorphous Zn₇₁In₂₉ oxide", "nominal_atomic_percent": {"In": 13.52, "O": 53.38, "Zn": 33.1}, "how_its_cells_were_made": "The learned potential PET-MAD-S 1.6 cooled 6 melts of about 103 atoms (starting temperature 2900 to 3400 K) at 63 to 76 K/ps, with its pressure corrected to DFT's, to 45% of their starting temperature, and then to 300 K in a few ps. VASP, in r²SCAN+rVV10 without spin, then relaxed each glass's atoms and volume at 0 K. Springs kept the hot anions from pairing. So fast a quench leaves more disorder than a real glass has, and the composition may really crystallise or unmix.", "cells": 6, "density": {"method": "The volume that VASP's r²SCAN+rVV10 gave after the learned potential's quench.", "known_error": "It was 4% from the measured density (root mean square) in 45 oxide glasses and dense films.", "g_per_cm3": 6.1}, "thermal_conductivity": {"method": "Calculated by the harmonic theory of Allen and Feldman, in r²SCAN+rVV10 without spin, by our plane-wave PAW DFT code. That relaxed each cell's atoms again at its volume, to 0.003 eV/Å, and found its force constants by perturbation theory, at 500 eV and Γ. They were interpolated to 4×4×4 wavevectors, with the long-ranged forces of the Born charges. A mode's diffusivity sums its couplings to the others by the heat flux, and we gave that sum's delta function a Gaussian's standard deviation of 0.88 to 0.93 meV, which is four spacings of the lower half of the modes. The modes have Bose–Einstein statistics, and the structure is frozen at every temperature. Anharmonicity, the long free paths of sound waves, any electrons' heat and a film's interfaces are left out.", "known_error": "It usually reads low, and it failed its check on films. For about 55 bulk oxide glasses at room temperature, it gave a median 0.8 of the measured value, and 0.65 to 1.1 for eight in ten. About a quarter of those were measured as diffusivities, which we multiplied by our own heat capacities. For 19 oxide and nitride films the median was 0.8 too, but that range was 0.5 to 1.6, and it predicted the changes between one laboratory's films no better than assuming none. In–Zn and In–Ga–Zn oxides read 0.45 to 0.75, and no oxide of Hf or Zr could be checked. Other temperatures are nearly unchecked, and the cold values can be much lower still, as Si₃N₄'s was at 100 K.", "numerical_tests": "In tests on three to fourteen oxide cells each, other k-points, a higher cutoff or HSE06 moved the value at 300 K by under 2%. Twice the atoms moved Al₂O₃'s by 2%, and SiO₂'s by −1 ± 8%. VASP's force constants, with our own sum, agreed within 3% in two cells.", "at_300_k_w_per_m_k": 0.783, "its_standard_error_over_the_cells": 0.01, "by_cell_at_300_k_w_per_m_k": {"1": 0.772, "2": 0.775, "3": 0.786, "4": 0.738, "5": 0.831, "6": 0.797}, "thermal_diffusivity_at_300_k_mm2_per_s": 0.291, "by_temperature_w_per_m_k": {"100 K": 0.467, "150 K": 0.598, "200 K": 0.685, "250 K": 0.744, "300 K": 0.783, "400 K": 0.83, "500 K": 0.855, "600 K": 0.87}}, "minimum_thermal_conductivity": {"method": "Cahill and Pohl's formula, for comparison, with the speeds of sound from Voigt's averages of VASP's r²SCAN+rVV10 elastic constants. For those a learned potential proposed how the ions follow a strain.", "known_error": "For about 75 oxides and nitrides, the value at 300 K was a median 1.0 times the measured one, and 0.7 to 1.6 for eight in ten. Such cells' Young's moduli average about a fifth under the measured ones, so the speeds are probably a tenth low.", "longitudinal_and_transverse_speeds_km_per_s": [5.04, 2.49], "at_300_k_w_per_m_k": 0.93, "at_high_temperature_w_per_m_k": 1.0}, "thermodynamics": {"method": "Our harmonic sums over the same r²SCAN+rVV10 modes of our DFT code, at constant volume.", "known_error": "They weren't checked against measurements. They leave out anharmonicity, expansion, the glass transition and the configurational entropy.", "heat_capacity_j_per_g_k": {"100 K": 0.209, "150 K": 0.297, "200 K": 0.362, "250 K": 0.408, "300 K": 0.441, "400 K": 0.48, "500 K": 0.501, "600 K": 0.514}, "vibrational_entropy_at_300_k_j_per_k_and_mole_of_atoms": 23.4, "zero_point_energy_mev_per_atom": 57.6}, "vibrations": {"method": "Our sums over the same harmonic r²SCAN+rVV10 modes and Allen–Feldman diffusivities of our DFT code, with the cells pooled. A participation ratio is 1 where all atoms share a mode's energy equally.", "known_error": "They weren't checked against measurements. In four cells of various glasses, VASP's wavenumbers agreed within about 5 cm⁻¹ (root mean square). So small a cell describes the lowest band poorly, and overstates a localised mode's participation ratio.", "columns": ["per cent of the modes", "their mean diffusivity in mm²/s", "per cent of the conductivity at 300 K", "their mean participation ratio at Γ", "per cent of the infrared intensity at Γ, by the Born charges of every cell"], "by_wavenumber_per_cm": {"0 to 50": [1.8, 0.834, 6.5, 0.18, 0.2], "50 to 100": [11.5, 0.409, 19.7, 0.32, 1.2], "100 to 150": [14.4, 0.38, 22.6, 0.34, 1.9], "150 to 200": [9.7, 0.362, 14.1, 0.37, 2.7], "200 to 250": [8.3, 0.243, 7.8, 0.38, 4.4], "250 to 300": [6.2, 0.153, 3.5, 0.27, 8.8], "300 to 350": [6.3, 0.167, 3.7, 0.22, 18.8], "350 to 400": [6.7, 0.211, 4.6, 0.24, 20.3], "400 to 450": [7.1, 0.231, 5.0, 0.26, 16.5], "450 to 500": [7.3, 0.232, 4.7, 0.26, 10.0], "500 to 550": [7.4, 0.212, 4.0, 0.25, 7.2], "550 to 600": [6.5, 0.174, 2.6, 0.21, 4.2], "600 to 650": [4.6, 0.099, 1.0, 0.11, 2.5], "650 to 700": [2.1, 0.03, 0.1, 0.04, 1.2], "700 to 750": [0.1, 0.011, 0.0, 0.03, 0.1]}}, "dielectric_response": {"method": "Perturbation theory in r²SCAN+rVV10 by our DFT code, on a shifted 2×2×2 mesh, with the ions' part from the harmonic modes at Γ. One soft mode can dominate that part in a cell, so these are medians over every cell.", "known_error": "These weren't themselves checked against measurements. In 356 oxide cells both constants were a median 2% above those of a method in VASP, whose static constant erred by about 25% against measured oxides. That one was 1.6 to 1.8 times too high for five of nine films with much La or Zr, and only 0.4 to 0.6 of the four highest measured constants, those of Nb₂O₅, SrTa₂O₆, LaLuO₃ and a bismuth borate.", "electronic_dielectric_constant": 4.55, "static_dielectric_constant": 13.6, "mean_born_charges_e": {"In": 3.17, "O": -2.12, "Zn": 2.11}}, "run_times": ["r²SCAN+rVV10 relaxation, perturbation theory with a field and Allen–Feldman sums in our DFT code, 6 runs (103 atoms): 670 to 845 s each on 16 vCPUs (AMD EPYC)."]}